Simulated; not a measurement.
{"formula": "ErCuS2", "space_group": "Pnma", "property": "point defect", "of": {"defect": "S vacancy", "site": ["S", "4c", 0.2956, 0.25, 0.2595]}, "method": {"name": "HSE06 supercell at one k-point, with the atoms held where r²SCAN left them after a search in PBEsol, and corrected for its size", "program": "VASP 6.6.1, with our DFT code for the band gap and the permittivities, and pydefect 0.10.1 for the correction", "known_error": "Seven anion vacancies' levels were 0.5 eV from measured ones on average."}, "notes": ["Only the nearest neighbours are listed, so longer bonds may be left out.", "The remaining notes are on the crystal's structure and ground state.", "Er is calculated as trivalent, with its 4f electrons held in the core, so their moment and levels are left out. Its PAW file is pslibrary's, regenerated with an added f projector that was set by agreement with VASP.", "r²SCAN puts Cu's and Ag's filled d levels too high, so such a compound's gap is typically 0.6 to 1.1 eV too narrow, and can close."], "caution": "Some of these results are doubtful; see the notes after them.", "structure": {"cell": {"a": 13.278, "b": 3.911, "c": 6.214}, "sites": [["Er", "4c", 0.1341, 0.25, 0.0003], ["Cu", "4c", 0.4556, 0.25, 0.1215], ["S", "4c", 0.2956, 0.25, 0.2595], ["S", "4c", 0.4603, 0.25, 0.744]], "relaxed_in": "r²SCAN", "starting_structure": "a measured one from the Crystallography Open Database"}, "values": {"host_band_gap_eV": 2.66, "stable_charges": [2, 0], "further_charges_may_be_stable": true, "transition_levels": [{"charges": "+2/0", "above_valence_band_eV": 1.26, "below_conduction_band_eV": 1.4}]}, "ground_state": {"method": "r²SCAN", "program": "our DFT code", "energy_above_hull_meV_per_atom": 0, "magnetic_order_without_4f_moments": "none"}, "notes_on_the_results": {"notes": ["Charges from +2 to −2 were calculated, in a supercell of 64 atoms whose images lie 10.0 Å apart. There, at one mean-value k-point, away from Γ, VASP relaxed 13 defect structures with PBEsol, and then, with r²SCAN, the best at each charge that the defect held. A relaxation stops, often at its first step in the second functional, once it is predicted to gain under 4 meV more in the first or 8 meV in the second, and that gain is counted. One that runs out of steps may have up to 50 meV left. The size correction (after Kumagai and Oba) uses a static permittivity of 13.3 to 16.1 by axis. Of two sites it is on the one that is lowest at a charge of +2, by 0.29 eV in PBEsol. Its other charges were started only there, and on another site its levels may differ.", "VASP then ran HSE06 on five of the defect's structures and on the perfect cell, with the atoms held. Those are the states that were stable in r²SCAN or might become so, and the hybrid hasn't tested any other charge. The valence-band top is the perfect cell's highest level, moved by r²SCAN's step from its k-point to the true top, and the gap of 2.7 eV is HSE06's by our DFT code. The 4f electrons of Er are held in the core, so any band edge, level or trapping that they would bring is left out.", "As the Fermi level rises through the gap, the defect's charge seems to go from +2 to 0. (+2/0) lies 1.26 eV above the valence-band top and 1.40 eV below the conduction-band bottom. It takes more than one electron at once (negative U), and there the charge +1 lies 0.11 eV higher. No negative state was found to be stable in the gap (though the crossing (0/−1) lies only 0.16 eV inside the conduction band).", "Counting from the valence-band top, the study from r²SCAN's energies, in the same gap, has (+2/0) at 1.26 eV.", "At a charge of +2, its nearest Cu (at first 2.29 Å away) moves about 0.7 Å outwards, and its 3 nearest Er (at first 2.63 to 2.68 Å away) move about 0.3 Å outwards. At a charge of 0, one Cu atom nearby moves 1.2 Å towards the site, and then has 1 S at 2.59 Å and 3 Er at 2.94 to 3.03 Å.", "The study in r²SCAN has these doubts, which the hybrid hasn't tested. A separate search, for the crystal's doping limits, found this defect lower, with a formation energy at the valence-band top of 5.16 eV at a charge of −1, 7.54 eV at −2 and 10.59 eV at −3, though perhaps on another site. So a stable charge or a level may be missing or wrong here.", "HSE06 often makes so wide a gap too narrow, by a few tenths of an eV or, in the widest, by over 2 eV, so levels may lie further from one edge or both than is given, and one just inside the true gap may be missed."]}, "run_times": {"this_property": ["Our DFT code, r²SCAN single point (16 atoms, 30 k-points): 10 s on 4 vCPUs (AMD EPYC).", "Our DFT code, HSE06 single point with band energies (16 atoms, 30 k-points, bands at 4 k-points): 2.3 min on 16 vCPUs (AMD EPYC).", "Our DFT code, r²SCAN single point with band energies (16 atoms, 64 k-points, bands at 4 k-points): 19 s on 4 vCPUs (AMD EPYC).", "Our DFT code, r²SCAN DFPT Γ-point phonons, permittivity and Born charges with their ground state (16 atoms, 48 k-points, 384-point k-mesh for the field's response in a reduced basis): 8.5 min on 16 vCPUs (AMD EPYC).", "pydefect, finite-size charge corrections, 19 runs: 1 to 4 s each on 4 vCPUs, summing to 43 s.", "Its runs, timed or not, include those on the perfect crystal, and the semilocal search for the defect's structures."]}}